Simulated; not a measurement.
{"material": "amorphous Nb₀.₉Hf₀.₁O₂.₄₅ on monolayer WS₂", "family": "amorphous insulators on monolayer channels", "design": {"channel": "WS2", "host": "Nb", "guest": "Hf", "share": 0.1, "nitrogen": 0}, "what": "one periodic stack of amorphous Nb₀.₉Hf₀.₁O₂.₄₅ and monolayer WS₂, with two interfaces", "formula": "Hf3Nb28W12H8O80S24", "method": "A stack is periodic, with one perfect trigonal prismatic sheet of 12 formula units between the two faces of a film of the insulator. The film was melted and quenched alone by the learned potential PET-MAD, with every mass set to 25 u, and four hydrogens on each face, which extra anions balance (two H₂O in an oxide). Restraints kept it within 21 Å, the anions apart, and each hydrogen on an anion near its face. That potential, with D3's dispersion, laid the sheet on the film and set the stack's height. Then r²SCAN+rVV10 relaxed its atoms for up to about eight steps at Γ, and r²SCAN at one other k-point lined up the sheet and the film's middle by the potentials at their atoms. The insulator's edges are medians over 6 cells of the glass alone, which PET-MAD quenched and r²SCAN relaxed. They are from PBE0 with 1/ε∞ of exact exchange, in one snapshot of PET-MAD's zero-point and 300 K vibrations. The sheet is cut from the 2H crystal, as r²SCAN+rVV10 relaxes that. Its edges are the free sheet's in HSE06, each moved as spin–orbit coupling moves r²SCAN's. The code is our DFT code, but for the crystal, the spin–orbit shifts and the glass's ε∞, which are VASP's.", "check_against_measurements": {"summary": "This method failed its check, against 20 barriers for holes by photoemission on MoS₂ and WS₂ of one or more layers. A change of insulator was 1.31 eV off (root mean square), where 0.5 was allowed and predicting no change gives 1.28. The values were 1.0 eV off, and the worst, one each of TiO₂ and ZnO, 2.5 eV. Three changes of channel on silica were 0.95 eV off, against 0.57. Six conduction edges by internal photoemission were from 0.4 eV too low to 1.4 eV too high. These figures are from before hydrogen was tethered to the anions in the melt. The channel's gap, which the barrier for electrons subtracts, is unchecked, as are the density, the permittivity and the bonds.", "properties": {}}, "caveats": ["The barriers rest on the dipoles of the film's faces, which the potential and the assumed amount of hydrogen set, and the standard errors leave that out. The potential feels no long-range field, and nothing keeps a film unpolarised. So a stack's barriers are for the film's middle, between faces whose own can differ by 2 eV. An insulator that is grown on a sheet may meet it quite differently, and its screening of the sheet's gap isn't included.", "A stack has a gap if r²SCAN gives it over 0.3 eV at its one k-point. The others are averaged in, and the mean is unsound if they are the majority.", "By our own rule, a cell is partly crystallised if its cations' strongest Bragg peak is over half a perfect crystal's. Glassy ones have 0.15 to 0.4 of it, and some lie between.", "The hybrid's gaps of these glasses can miss those of real films by about 2 eV either way. Silica's is 9.9 eV against a measured 8.9 (Afanas'ev and Stesmans, 2000).", "The quick quench leaves defects in some films, such as molecules of water, or silicon with under four anions."], "this_stack": {"electron_barrier_ev": 0.612, "hole_barrier_ev": 2.652, "r2scan_gap_at_one_k_point_ev": 2.032}, "mean_of_all_stacks": {"electron_barrier_ev": 0.0, "hole_barrier_ev": 3.264, "percent_with_a_gap": 100.0}, "partly_crystallised": false, "strongest_bragg_peak_of_the_cations": 0.355, "closest_pair_across_without_hydrogen": {"atoms": "S–O", "angstrom": 3.08}, "hydrogens_on_no_anion": 0, "oxygens_with_two_or_more_hydrogens": 2, "quench_ps": 13.8, "structure_from_learned_potential": {"lattice_angstrom": [[10.97, 0.0, 0.0], [-5.485, 9.5, 0.0], [0.0, 0.0, 26.26]], "sites_fractional": [["W", 0.1679, 0.6752, 0.0669], ["S", 0.8349, 0.3419, 0.0083], ["S", 0.8348, 0.3421, 0.1266], ["W", 0.3345, 0.0087, 0.0672], ["S", 0.0004, 0.675, 0.0078], ["S", 0.0016, 0.6759, 0.1266], ["W", 0.1681, 0.1753, 0.0673], ["S", 0.8341, 0.8415, 0.0079], ["S", 0.835, 0.8426, 0.127], ["W", 0.3349, 0.5084, 0.0671], ["S", 0.0018, 0.1751, 0.0077], ["S", 0.0018, 0.1756, 0.1267], ["W", 0.5014, 0.8417, 0.0673], ["S", 0.1686, 0.5087, 0.0076], ["S", 0.1688, 0.5097, 0.1264], ["W", 0.5015, 0.3418, 0.0676], ["S", 0.1679, 0.0086, 0.0077], ["S", 0.1678, 0.0084, 0.1265], ["W", 0.6681, 0.6758, 0.0678], ["S", 0.3355, 0.3418, 0.0079], ["S", 0.3348, 0.3421, 0.1267], ["W", 0.8346, 0.0087, 0.0673], ["S", 0.502, 0.6753, 0.0078], ["S", 0.5009, 0.6751, 0.1266], ["W", 0.6679, 0.1746, 0.0674], ["S", 0.3351, 0.8423, 0.0076], ["S", 0.3341, 0.8421, 0.1261], ["W", 0.8346, 0.5089, 0.0675], ["S", 0.5016, 0.1755, 0.0081], ["S", 0.5012, 0.1747, 0.1267], ["W", 0.0009, 0.842, 0.0672], ["S", 0.6678, 0.51, 0.0089], ["S", 0.6681, 0.5088, 0.1272], ["W", 0.002, 0.3419, 0.0672], ["S", 0.6677, 0.0083, 0.0078], ["S", 0.6673, 0.0082, 0.1268], ["Hf", 0.8688, 0.7305, 0.5556], ["Nb", 0.0304, 0.2199, 0.3435], ["O", 0.5432, 0.0797, 0.2737], ["Nb", 0.8559, 0.913, 0.6807], ["O", 0.2929, 0.107, 0.3282], ["O", 0.4512, 0.797, 0.2238], ["O", 0.1227, 0.2393, 0.2788], ["O", 0.5454, 0.1545, 0.7464], ["O", 0.9826, 0.208, 0.5157], ["O", 0.9042, 0.6708, 0.4903], ["O", 0.4741, 0.768, 0.4749], ["Nb", 0.0205, 0.2891, 0.6942], ["O", 0.2729, 0.5711, 0.8138], ["O", 0.9548, 0.409, 0.7382], ["Nb", 0.9921, 0.0409, 0.47], ["O", 0.4752, 0.5392, 0.4187], ["O", 0.58, 0.2629, 0.3509], ["O", 0.2952, 0.043, 0.6489], ["O", 0.7429, 0.5324, 0.5917], ["O", 0.3142, 0.1416, 0.2352], ["Nb", 0.5302, 0.456, 0.5516], ["Nb", 0.6208, 0.3357, 0.4195], ["O", 0.5803, 0.5546, 0.8644], ["O", 0.9055, 0.7409, 0.3513], ["O", 0.8233, 0.3868, 0.8327], ["O", 0.4026, 0.434, 0.7645], ["Nb", 0.6317, 0.8294, 0.5107], ["O", 0.3898, 0.6478, 0.6844], ["O", 0.0561, 0.9213, 0.6809], ["O", 0.7199, 0.0245, 0.5198], ["O", 0.5009, 0.292, 0.5887], ["O", 0.7391, 0.6594, 0.2505], ["Nb", 0.9043, 0.5258, 0.7712], ["O", 0.1927, 0.2751, 0.3832], ["Nb", 0.941, 0.7063, 0.4185], ["Nb", 0.7348, 0.5495, 0.6641], ["O", 0.6812, 0.3789, 0.9149], ["O", 0.6805, 0.1591, 0.6092], ["O", 0.6119, 0.3749, 0.5014], ["O", 0.5702, 0.8101, 0.5853], ["O", 0.4275, 0.4879, 0.6112], ["O", 0.2605, 0.1143, 0.7597], ["O", 0.0555, 0.7797, 0.5887], ["Nb", 0.3131, 0.3589, 0.4419], ["O", 0.0091, 0.9036, 0.4331], ["O", 0.7599, 0.5186, 0.4101], ["O", 0.8274, 0.6218, 0.8273], ["O", 0.9846, 0.3209, 0.6297], ["O", 0.0837, 0.6547, 0.7904], ["O", 0.5725, 0.7235, 0.7986], ["Nb", 0.4686, 0.1989, 0.2895], ["Nb", 0.7658, 0.7639, 0.8148], ["Nb", 0.156, 0.0831, 0.2776], ["O", 0.014, 0.914, 0.2539], ["Hf", 0.8604, 0.1615, 0.577], ["O", 0.7156, 0.8249, 0.445], ["Nb", 0.1901, 0.8431, 0.6387], ["O", 0.3756, 0.4045, 0.5131], ["O", 0.8399, 0.1937, 0.3314], ["O", 0.3263, 0.8086, 0.6116], ["O", 0.8881, 0.0362, 0.6252], ["Nb", 0.3734, 0.4558, 0.6781], ["O", 0.6573, 0.422, 0.7735], ["O", 0.1945, 0.448, 0.7171], ["Nb", 0.4938, 0.8161, 0.6458], ["O", 0.9792, 0.0275, 0.3345], ["Nb", 0.2337, 0.6561, 0.7468], ["O", 0.8781, 0.6174, 0.7147], ["O", 0.1546, 0.7092, 0.6906], ["O", 0.8453, 0.8509, 0.7537], ["O", 0.1978, 0.2755, 0.6596], ["Nb", 0.5489, 0.73, 0.4002], ["O", 0.2973, 0.3654, 0.8706], ["O", 0.4746, 0.0676, 0.5237], ["O", 0.809, 0.2954, 0.5314], ["O", 0.3518, 0.6779, 0.3784], ["O", 0.2213, 0.4718, 0.4495], ["O", 0.0875, 0.4298, 0.3476], ["Nb", 0.6005, 0.2225, 0.5491], ["O", 0.0126, 0.1143, 0.7157], ["Nb", 0.8681, 0.2543, 0.4662], ["O", 0.5851, 0.5547, 0.6909], ["O", 0.4122, 0.2917, 0.6939], ["O", 0.4306, 0.2812, 0.4256], ["O", 0.8329, 0.888, 0.8619], ["O", 0.0987, 0.689, 0.4083], ["O", 0.7284, 0.9366, 0.2769], ["Nb", 0.4643, 0.2599, 0.7609], ["Nb", 0.1987, 0.1115, 0.6928], ["Nb", 0.6551, 0.435, 0.8501], ["O", 0.9035, 0.9195, 0.5278], ["O", 0.59, 0.9316, 0.3703], ["Nb", 0.4252, 0.5492, 0.8177], ["O", 0.6474, 0.7261, 0.3447], ["O", 0.5619, 0.3765, 0.2611], ["O", 0.6511, 0.6579, 0.5343], ["O", 0.6666, 0.86, 0.6842], ["O", 0.375, 0.8159, 0.7603], ["O", 0.4684, 0.2775, 0.8366], ["O", 0.6969, 0.36, 0.675], ["Nb", 0.6687, 0.0361, 0.3143], ["Nb", 0.6535, 0.1675, 0.6831], ["Hf", 0.8283, 0.8179, 0.3011], ["O", 0.5085, 0.9801, 0.6754], ["O", 0.8196, 0.7562, 0.6382], ["O", 0.8051, 0.1627, 0.7069], ["O", 0.1769, 0.1662, 0.475], ["O", 0.9704, 0.4245, 0.4405], ["Nb", 0.1683, 0.5572, 0.3996], ["O", 0.9244, 0.1371, 0.4226], ["O", 0.6868, 0.2127, 0.4391], ["H", 0.4587, 0.8873, 0.2296], ["H", 0.5414, 0.8103, 0.2342], ["H", 0.788, 0.6661, 0.2193], ["H", 0.6249, 0.4807, 0.2602], ["H", 0.7979, 0.2912, 0.8246], ["H", 0.3368, 0.3024, 0.8663], ["H", 0.1983, 0.3117, 0.8624], ["H", 0.7464, 0.3514, 0.9277]]}, "structure_after_r2scan": {"lattice_angstrom": [[10.97, 0.0, 0.0], [-5.485, 9.5, 0.0], [0.0, 0.0, 26.26]], "sites_fractional": [["W", 0.1517, 0.6689, 0.0757], ["S", 0.8195, 0.3357, 0.0164], ["S", 0.8184, 0.3354, 0.1355], ["W", 0.3185, 0.0025, 0.0751], ["S", 0.9849, 0.6686, 0.0158], ["S", 0.985, 0.6694, 0.1355], ["W", 0.152, 0.1689, 0.0756], ["S", 0.8181, 0.8358, 0.0158], ["S", 0.8188, 0.8358, 0.1355], ["W", 0.3187, 0.5022, 0.0758], ["S", 0.9853, 0.1691, 0.0161], ["S", 0.9855, 0.1687, 0.1358], ["W", 0.485, 0.8353, 0.0756], ["S", 0.1522, 0.5023, 0.016], ["S", 0.1526, 0.503, 0.1357], ["W", 0.4851, 0.3356, 0.0758], ["S", 0.1515, 0.0024, 0.0155], ["S", 0.1514, 0.0013, 0.1347], ["W", 0.6519, 0.6692, 0.0757], ["S", 0.3189, 0.3357, 0.0159], ["S", 0.3185, 0.3356, 0.1356], ["W", 0.8187, 0.0024, 0.0758], ["S", 0.4852, 0.6687, 0.0158], ["S", 0.4855, 0.6686, 0.1353], ["W", 0.6517, 0.1686, 0.0756], ["S", 0.3184, 0.8352, 0.0157], ["S", 0.3181, 0.8365, 0.135], ["W", 0.8184, 0.5026, 0.0758], ["S", 0.4856, 0.1696, 0.0157], ["S", 0.4855, 0.1685, 0.1351], ["W", 0.9848, 0.8354, 0.0753], ["S", 0.6516, 0.5031, 0.0163], ["S", 0.6515, 0.5021, 0.1355], ["W", 0.9861, 0.3358, 0.076], ["S", 0.6519, 0.0019, 0.0159], ["S", 0.6516, 0.0022, 0.1355], ["Hf", 0.8742, 0.737, 0.5543], ["Nb", 0.028, 0.2172, 0.3406], ["O", 0.5529, 0.0906, 0.2686], ["Nb", 0.8635, 0.9159, 0.6797], ["O", 0.2982, 0.1132, 0.3253], ["O", 0.4493, 0.7983, 0.2386], ["O", 0.1216, 0.2379, 0.2765], ["O", 0.5517, 0.1619, 0.7437], ["O", 0.986, 0.2107, 0.5129], ["O", 0.9081, 0.6741, 0.4895], ["O", 0.4773, 0.7687, 0.4709], ["Nb", 0.0245, 0.2876, 0.6897], ["O", 0.2803, 0.5738, 0.8087], ["O", 0.9602, 0.4081, 0.7339], ["Nb", 0.9951, 0.0432, 0.4674], ["O", 0.4732, 0.536, 0.4136], ["O", 0.582, 0.2688, 0.3473], ["O", 0.3039, 0.0459, 0.6485], ["O", 0.7481, 0.5356, 0.5886], ["O", 0.3167, 0.1465, 0.2324], ["Nb", 0.5365, 0.4589, 0.5477], ["Nb", 0.6215, 0.3347, 0.415], ["O", 0.6008, 0.5698, 0.859], ["O", 0.9096, 0.7418, 0.3507], ["O", 0.8274, 0.3843, 0.8281], ["O", 0.4106, 0.4387, 0.7623], ["Nb", 0.6352, 0.8314, 0.5066], ["O", 0.3962, 0.6516, 0.6818], ["O", 0.063, 0.9234, 0.6791], ["O", 0.7252, 0.0279, 0.5139], ["O", 0.5068, 0.2974, 0.5872], ["O", 0.7469, 0.6537, 0.2502], ["Nb", 0.9099, 0.5253, 0.767], ["O", 0.1914, 0.2714, 0.3811], ["Nb", 0.9417, 0.7043, 0.4174], ["Nb", 0.7396, 0.551, 0.661], ["O", 0.6969, 0.3943, 0.9141], ["O", 0.6845, 0.1575, 0.6067], ["O", 0.6167, 0.3789, 0.4999], ["O", 0.5811, 0.8208, 0.5819], ["O", 0.4273, 0.4901, 0.6083], ["O", 0.2691, 0.122, 0.7588], ["O", 0.0627, 0.788, 0.5859], ["Nb", 0.3135, 0.359, 0.4387], ["O", 0.0082, 0.9031, 0.4321], ["O", 0.7606, 0.52, 0.4092], ["O", 0.8414, 0.6243, 0.8246], ["O", 0.9878, 0.3235, 0.626], ["O", 0.0893, 0.6551, 0.7861], ["O", 0.5792, 0.7292, 0.7947], ["Nb", 0.4729, 0.2045, 0.2842], ["Nb", 0.7702, 0.7608, 0.813], ["Nb", 0.159, 0.0839, 0.2753], ["O", 0.0216, 0.9108, 0.2526], ["Hf", 0.8636, 0.1597, 0.5741], ["O", 0.7165, 0.8212, 0.4408], ["Nb", 0.1987, 0.8474, 0.6354], ["O", 0.3809, 0.4082, 0.5097], ["O", 0.835, 0.1812, 0.3276], ["O", 0.3334, 0.8116, 0.6082], ["O", 0.8994, 0.0437, 0.6242], ["Nb", 0.3763, 0.4569, 0.6746], ["O", 0.6662, 0.4305, 0.7706], ["O", 0.1995, 0.449, 0.7123], ["Nb", 0.5016, 0.8198, 0.6429], ["O", 0.9857, 0.0263, 0.3327], ["Nb", 0.2403, 0.6589, 0.7428], ["O", 0.8856, 0.6178, 0.7104], ["O", 0.1604, 0.7112, 0.6865], ["O", 0.8476, 0.8448, 0.7503], ["O", 0.2005, 0.2732, 0.6568], ["Nb", 0.5514, 0.7288, 0.3954], ["O", 0.32, 0.3866, 0.8728], ["O", 0.4793, 0.0727, 0.5222], ["O", 0.8125, 0.2963, 0.5292], ["O", 0.3508, 0.6724, 0.375], ["O", 0.2213, 0.4706, 0.4469], ["O", 0.085, 0.4254, 0.3453], ["Nb", 0.6059, 0.2265, 0.5479], ["O", 0.0185, 0.1141, 0.715], ["Nb", 0.8669, 0.2517, 0.4634], ["O", 0.5896, 0.5562, 0.6873], ["O", 0.4171, 0.2949, 0.6913], ["O", 0.4332, 0.2811, 0.4254], ["O", 0.84, 0.8898, 0.8581], ["O", 0.0999, 0.6874, 0.4064], ["O", 0.7411, 0.9356, 0.271], ["Nb", 0.4732, 0.2701, 0.7591], ["Nb", 0.2047, 0.113, 0.692], ["Nb", 0.6697, 0.4424, 0.8485], ["O", 0.9024, 0.9223, 0.5258], ["O", 0.5882, 0.9239, 0.3629], ["Nb", 0.4344, 0.5561, 0.8152], ["O", 0.6511, 0.7237, 0.3409], ["O", 0.567, 0.383, 0.2576], ["O", 0.654, 0.661, 0.532], ["O", 0.673, 0.8638, 0.6811], ["O", 0.3808, 0.819, 0.7563], ["O", 0.4815, 0.2889, 0.835], ["O", 0.7005, 0.3603, 0.6714], ["Nb", 0.6662, 0.0259, 0.3062], ["Nb", 0.6581, 0.1686, 0.681], ["Hf", 0.8359, 0.8178, 0.2986], ["O", 0.5126, 0.9808, 0.6738], ["O", 0.8253, 0.7593, 0.6361], ["O", 0.8096, 0.1616, 0.7039], ["O", 0.1795, 0.1661, 0.4737], ["O", 0.9699, 0.4213, 0.4372], ["Nb", 0.1684, 0.556, 0.3965], ["O", 0.9244, 0.1365, 0.42], ["O", 0.6858, 0.2127, 0.4369], ["H", 0.4569, 0.8801, 0.222], ["H", 0.5345, 0.7975, 0.23], ["H", 0.7955, 0.6572, 0.2192], ["H", 0.6348, 0.4879, 0.2573], ["H", 0.8006, 0.2877, 0.8213], ["H", 0.3544, 0.3193, 0.8697], ["H", 0.2186, 0.335, 0.8717], ["H", 0.7517, 0.3612, 0.9321]]}, "definitions": "The barrier for holes is the channel's valence edge less the insulator's, and that for electrons is the insulator's conduction edge less the channel's. By our own rule, the glass's valence edge passes over one filled level for every 20 anions, which in oxides usually puts it 0.2 to 0.7 eV under the highest, and with nitrogen can put it further. Its conduction edge passes over up to as many empty levels that are spread over fewer than ten atoms.", "run_times": ["r²SCAN and HSE06 on the channel in our DFT code, 2 runs (3 to 12 atoms): 22 to 28 s each on 16 vCPUs (AMD EPYC, Intel Xeon).", "melt, quench and vibrations of the glass with PET-MAD, 6 runs (100 atoms): 1,700 to 2,120 s each on 4 vCPUs (AMD EPYC).", "r²SCAN relaxation of the glass in our DFT code, 6 runs (100 atoms): 446 to 1,122 s each on 16 vCPUs (AMD EPYC, Intel Xeon).", "levels of the glass in our DFT code, once with HSE06 and twice with dielectric-dependent PBE0, 6 runs (100 atoms): 338 to 763 s each on 16 vCPUs (AMD EPYC, Intel Xeon).", "melt and quench of the film with PET-MAD, 16 runs (119 atoms): 1,902 to 2,332 s each on 4 vCPUs (AMD EPYC).", "relaxation of the sheet on the film with PET-MAD and D3, 16 runs (155 atoms): 352 to 698 s each on 4 vCPUs (AMD EPYC).", "r²SCAN+rVV10 relaxation of the stack in our DFT code, 16 runs (155 atoms): 66 to 136 s each on 16 vCPUs (AMD EPYC)."]}